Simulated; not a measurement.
{"formula": "Am5Ru2O12", "space_group": "C2/m", "property": "orbital make-up of the electronic states", "method": {"name": "r²SCAN, with Löwdin's projections of the states", "program": "our DFT code", "known_error": "In our tests on 61 crystals, our DFT code and VASP agreed within 0.05 eV on a centre and 1 point on a share nine times in ten, but another choice of orbitals often changes a share by 10 to 60% of itself, and typically moves a centre by 0.1 eV, or by 0.3 for an early metal's d and 0.7 for a metal's p."}, "notes": ["Our DFT code projects the states on free atoms' orbitals, made orthogonal by Löwdin's method, and our own script averages over energy, so counts and shares are approximate.", "A shell's centre is the mean energy of the middle 80% of its filled states, over all its element's atoms, and its marks are the means around their 10% and 90% points. Its count includes its share of the bonds, so a formally empty shell has one too.", "What a shell has below the lowest energy that is counted, as in the 2s bands of N, O and F, is left out, so its count can be short.", "Energies are from the Fermi level, and states are counted down to −12 eV. A shell may have gaps between its marks, so its centre is a mean and needn't be a level. Weight in a distant band can pull a mark far out, and the centre too.", "In reality the 5f states of Am are much changed by spin–orbit coupling and by correlation, which are left out, so their figures are only a rough guide.", "Densities of states are of both spins, and are converged to about 5%, except beside narrow peaks and in dips. Those at the Fermi level are averaged over about 0.1 eV, so beside a steep edge they take in its tail.", "The rest of the states lies in shells that aren't named, such as most elements' outer s, or in no orbital, as between the atoms. Most metals' empty p shells aren't projected on, so their neighbours' counts and shares take in part of that weight.", "The d shell of Am is wide enough to take in part of the neighbours' states, so its weight in the filled states and at the Fermi level can be too high.", "The remaining notes are on the crystal's structure and ground state.", "Nearly all the compounds of Am from which the hull is built are copies of like elements' compounds, so a missing competing phase is likelier than usual.", "A partly filled 5f shell has several states in r²SCAN, and a calculation can end in one that is up to 0.1 eV per atom above the lowest, with another gap and another ranking of the magnetic orders. In our tests against measurement, r²SCAN bound trivalent americium too weakly, by about 0.8 eV for each Am atom, and tetravalent by 0.4. So it can make americium divalent where it really isn't.", "The ground state's moments on americium are the spins alone, without the orbital moments that spin–orbit coupling brings. In trivalent americium, the usual kind, the orbital moment cancels the spin, so americium may really have no moment.", "r²SCAN puts the filled 5f levels of americium too high and the empty ones too low, which can close a gap, and then makes its magnetic order unreliable.", "Without a U, r²SCAN can turn an insulating oxide or halide with moments into a metal.", "The magnetic orders were compared without spin–orbit coupling, which is strong on Ru, and can change which is lowest.", "r²SCAN can give a metal moments that are too large, or that the real one lacks, and can choose the wrong order."], "caution": "The crystal's structure or ground state is in some doubt; see the notes after the results.", "structure": {"cell": {"a": 12.651, "b": 5.81, "c": 7.493, "beta": 107.37}, "sites": [["Am", "2a", 0, 0, 0], ["Am", "4i", 0.3101, 0, 0.149], ["Am", "4i", 0.3133, 0, 0.6636], ["Ru", "4h", 0, 0.2352, 0.5], ["O", "4i", -0.0009, 0, 0.6909], ["O", "4i", 0.4995, 0, 0.3191], ["O", "8j", 0.1529, 0.25, 0.074], ["O", "8j", 0.1648, 0.2585, 0.5844]], "relaxed_in": "r²SCAN", "starting_structure": "a guess, made by putting other elements into another crystal's structure, with its cell estimated from like compounds, by learned potentials and a fit to DFT's volumes"}, "values": {"filled_shells": {"Am 6d": {"electrons_per_atom": 1.2, "centre_eV": -4.58, "lower_mark_eV": -6.4, "upper_mark_eV": -2.4}, "Am 5f": {"electrons_per_atom": 6.1, "centre_eV": -1.02, "lower_mark_eV": -3.0, "upper_mark_eV": -0.3}, "Ru 4d": {"electrons_per_atom": 6.0, "centre_eV": -3.88, "lower_mark_eV": -6.9, "upper_mark_eV": -0.7}, "O 2p": {"electrons_per_atom": 4.7, "centre_eV": -4.24, "lower_mark_eV": -6.4, "upper_mark_eV": -2.4}}, "states_at_the_fermi_level_per_eV_per_atom": 0.52, "mean_states_per_eV_per_atom_in_ranges_from_the_fermi_level": {"−1.5 to 0 eV": 1.2, "−0.3 to 0 eV": 0.68, "0 to 0.3 eV": 0.38, "0 to 1.5 eV": 0.35}, "shares_at_the_fermi_level_percent": {"Am 5f": 66, "O 2p": 18, "Ru 4d": 12, "Am 6d": 2, "the rest": 2}, "states_at_the_fermi_level_per_eV_per_atom_of_its_element": {"Am 6d": 0.042, "Am 5f": 1.31, "Ru 4d": 0.57, "O 2p": 0.15}}, "ground_state": {"method": "r²SCAN", "program": "our DFT code", "energy_above_hull_meV_per_atom": 17, "magnetic_order": "ferrimagnetic"}, "notes_on_the_results": {"notes": ["Within 1.5 eV of the Fermi level the density of states, per eV and atom and averaged over about 0.1 eV, is highest (1.80) at −0.80 eV. It stays above half of that from −1.48 to −0.33 eV. Unaveraged, it is under 0.002, as in a gap or a very light band, from about +1.17 to +1.52 eV.", "The remaining notes are on the crystal's structure and ground state.", "Spin–orbit coupling takes the ground state's density of states at the Fermi level from 0.52 to 0.69 per eV per atom. So large a change may come from a sharp peak, and is then unreliable."]}, "run_times": {"this_property": ["Our DFT code, r²SCAN single point with density of states (19 atoms, 245 k-points, 1,521-point k-mesh for the density of states, spin-polarised): 8.0 min on 16 vCPUs (Intel Xeon)."]}}